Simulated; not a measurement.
{"formula": "SrMoON2", "space_group": "Pmc2_1", "property": "refractive index and optical absorption", "method": {"name": "r²SCAN by independent particles, moved to HSE06's gap, without excitons, local fields, phonons or spin–orbit coupling", "program": "dft", "known_error": "In our tests on 54 crystals with direct gaps over 1.2 eV, it missed the refractive index measured below the gap by 3% on average, while Abbe numbers were about a quarter too high, and absorption near the edge was often only half the measured."}, "notes": ["The onsets share the error of HSE06's gap. In our tests on 150 semiconductors to which it gave 1 to 4 eV, HSE06 missed the measured gap by 0.3 eV on average, and was up to about 1 eV too narrow in ionic ones."], "caution": "Some of these results are doubtful; see the notes after them.", "values": {"refractive_index_at_long_wavelengths": 2.9, "electronic_permittivity": 8.41, "refractive_index_at_589_nm": 3.51, "refractive_index_at_589_nm_by_polarisation": {"along a": 4.7, "along b": 2.84, "along c": 2.63}, "birefringence_at_long_wavelengths": 0.778, "birefringence_at_589_nm": 2.069, "abbe_number": null, "onset_of_direct_absorption_at_1_per_μm_eV": 1.77, "onset_above_band_gap_eV": 0.37, "onset_of_direct_absorption_at_10_per_μm_eV": 2.23, "direct_absorption_at_589_nm_per_μm": 4.2, "efficiency_of_an_ideal_solar_cell_0.5_μm_thick_by_direct_absorption_percent": 20.2}, "structure": {"cell": {"a": 3.722, "b": 6.117, "c": 5.998}, "sites": [["Sr", "2b", 0.5, 0.1789, 0], ["Mo", "2a", 0, 0.3084, 0.5001], ["O", "2a", 0, 0.073, 0.7069], ["N", "2a", 0, 0.4574, 0.168], ["N", "2b", 0.5, 0.2494, 0.4243]], "relaxed_in": "r²SCAN", "starting_structure": "a calculated one from the Open Quantum Materials Database"}, "ground_state": {"method": "r²SCAN", "program": "dft", "energy_above_hull_meV_per_atom": 29, "magnetic_order": "none"}, "notes_on_the_results": {"notes": ["Every transition is moved up by 0.59 eV, which makes the least direct gap 1.77 eV, as in HSE06. The band gap in HSE06 is 1.41 eV, and without phonons nothing is absorbed between the two.", "The transition across r²SCAN's least direct gap, at Γ, is weak: its Kane energy 2|p|²/m is 0.40 eV, as a mean over polarisations (0.00 along a, 0.00 along b and 1.2 along c). The first transition at that point whose mean Kane energy is 1 eV or more lies 0.42 eV higher.", "Some polarisation reaches 1 per μm at 1.77 eV, and at 2.44 eV all of them do, a spread of 0.67 eV. By axis, it is first reached at 1.92 eV along a, 2.44 eV along b and 1.77 eV along c.", "Up to 9 eV, the mean ε₂, smoothed by 0.1 eV, has peaks of 11 at 3.0 eV, 7.1 at 3.8 eV and 8.1 at 4.6 eV.", "Light of 589 nm lies above the direct gap, so the index there is the real part of a complex one, which we haven't tested and which can change fast with the wavelength. The mean index rises by 0.1950 from 656 to 486 nm, for an Abbe number of 12.9, which doesn't count, since the crystal absorbs at or near those wavelengths.", "Sunlight (AM1.5G) offers 32.6 mA/cm² above the band gap of 1.41 eV, of which a film 500 nm thick on a mirror, with no reflection at its front, absorbs 20.1 by direct transitions. With only the radiative loss of a perfect absorber with that gap, a film's efficiency would be 20.2%. With so indirect a gap a real film also absorbs with a phonon's help, as silicon does, and could be far more efficient.", "The remaining notes are on the crystal's structure and ground state.", "The crystal's relaxation began in space group Pmc2_1 with 20 atoms in the primitive cell, and ended within 0.03 Å of a smaller cell in that group.", "At its size, the gap in r²SCAN is typically 20 to 40% too narrow, by our tests, and can be under half the real one."]}, "run_times": {"this_property": ["HSE06 single point with band energies (10 atoms, 128 k-points, bands at 3 k-points): 10 s on 16 vCPUs (AMD EPYC).", "r²SCAN single point with independent-particle optics (10 atoms, 224 k-points, 112-point k-mesh for the optics, 91 bands, k·p interpolation between the k-points): 52 s on 4 vCPUs (Intel Xeon).", "r²SCAN single point with independent-particle optics (10 atoms, 224 k-points, 1 k-point for the optics, 34 empty bands): 26 s on 4 vCPUs (Intel Xeon).", "Together these used 7.9 vCPU-minutes."]}}